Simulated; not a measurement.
{"formula": "BaSr2GaO4F", "space_group": "I4/mcm", "property": "shifts of the vibrations at Γ with pressure", "method": {"name": "harmonic modes at Γ, from force constants by perturbation theory in r²SCAN, in cells with 2% less and more volume, with the shape and atoms relaxed", "program": "The DFT code, with our own scripts for the modes and their slopes", "known_error": "In our tests on 14 insulators without moments, half of 62 measured slopes, all under 10 cm⁻¹ per GPa, were met within 0.4, and nine in ten within 1.1."}, "notes": ["A Grüneisen parameter is −d ln ν/d ln V, and a slope is that times the frequency over the bulk modulus, both at zero pressure and 0 K.", "In our tests, two codes' Grüneisen parameters differed by up to 0.15 for lines above 170 cm⁻¹, and mostly by up to 0.4 for those from 90 to 150, and none under 90 was compared. For a line near 90 cm⁻¹ that pressure softens fast, they were −5.9 and −4.4.", "Polar modes are taken at their transverse frequencies.", "The remaining notes are on the crystal's structure and ground state.", "The gap in r²SCAN is typically 20 to 30% too narrow, by our tests."], "structure": {"cell": {"a": 6.904, "c": 11.427}, "sites": [["Ba", "4a", 0, 0, 0.25], ["Sr", "8h", 0.1676, 0.6676, 0], ["Ga", "4b", 0, 0.5, 0.25], ["O", "16l", 0.1432, 0.6432, 0.3577], ["F", "4c", 0, 0, 0]], "relaxed_in": "r²SCAN", "starting_structure": "a calculated one from the Materials Cloud three-dimensional crystals database, as copied in the data set Massive Atomic Diversity"}, "values": {"highest_mode_slope_cm-1_per_GPa": 5.8, "highest_mode_gruneisen_parameter": 0.84, "least_gruneisen_parameter_of_modes_from_50_cm-1": 0.1, "modes": [{"frequency_cm-1": 78, "symmetry": "Eg", "allowed_in": "Raman", "gruneisen_parameter": 3.7, "slope_cm-1_per_GPa": 3.0, "kinetic_energy_and_motion": "Ba 87%"}, {"frequency_cm-1": 88, "symmetry": "A2g", "allowed_in": "neither Raman nor infrared", "gruneisen_parameter": 2.7, "slope_cm-1_per_GPa": 2.5, "kinetic_energy_and_motion": "Ba 88%"}, {"frequency_cm-1": 99, "symmetry": "Eu", "allowed_in": "infrared", "gruneisen_parameter": 3.3, "slope_cm-1_per_GPa": 3.4, "kinetic_energy_and_motion": "Ba 64%, Sr 30%"}, {"frequency_cm-1": 108, "symmetry": "Eg", "allowed_in": "Raman", "gruneisen_parameter": 0.1, "slope_cm-1_per_GPa": 0.1, "kinetic_energy_and_motion": "Sr 58%, Ga 32%"}, {"frequency_cm-1": 114, "symmetry": "B1g", "allowed_in": "Raman", "gruneisen_parameter": 2.1, "slope_cm-1_per_GPa": 2.5, "kinetic_energy_and_motion": "Sr 100%"}, {"frequency_cm-1": 121, "symmetry": "A2u", "allowed_in": "infrared", "gruneisen_parameter": 1.9, "slope_cm-1_per_GPa": 2.4, "kinetic_energy_and_motion": "Ba 68%, Ga 15%"}, {"frequency_cm-1": 138, "symmetry": "B1u", "allowed_in": "neither Raman nor infrared", "gruneisen_parameter": 1.9, "slope_cm-1_per_GPa": 2.8, "kinetic_energy_and_motion": "Sr 100%"}, {"frequency_cm-1": 153, "symmetry": "A2g", "allowed_in": "neither Raman nor infrared", "gruneisen_parameter": 4.1, "slope_cm-1_per_GPa": 6.5, "kinetic_energy_and_motion": "O 56%, Sr 42%; turns GaO₄ groups"}, {"frequency_cm-1": 154, "symmetry": "B2u", "allowed_in": "neither Raman nor infrared", "gruneisen_parameter": 3.8, "slope_cm-1_per_GPa": 6.0, "kinetic_energy_and_motion": "O 100%; turns GaO₄ groups"}, {"frequency_cm-1": 156, "symmetry": "Eu", "allowed_in": "infrared", "gruneisen_parameter": 1.5, "slope_cm-1_per_GPa": 2.4, "kinetic_energy_and_motion": "Sr 58%, Ga 28%"}, {"frequency_cm-1": 161, "symmetry": "A1g", "allowed_in": "Raman", "gruneisen_parameter": 2.1, "slope_cm-1_per_GPa": 3.6, "kinetic_energy_and_motion": "Sr 100%"}, {"frequency_cm-1": 173, "symmetry": "B2g", "allowed_in": "Raman", "gruneisen_parameter": 0.51, "slope_cm-1_per_GPa": 0.9, "kinetic_energy_and_motion": "Sr 48%, Ga 40%"}, {"frequency_cm-1": 174, "symmetry": "Eu", "allowed_in": "infrared", "gruneisen_parameter": 2.64, "slope_cm-1_per_GPa": 4.8, "kinetic_energy_and_motion": "Sr 67%, O 18%"}, {"frequency_cm-1": 175, "symmetry": "Eg", "allowed_in": "Raman", "gruneisen_parameter": 3.09, "slope_cm-1_per_GPa": 5.6, "kinetic_energy_and_motion": "O 34%, Sr 30%, Ga 28%; shifts GaO₄ groups"}, {"frequency_cm-1": 181, "symmetry": "A1u", "allowed_in": "neither Raman nor infrared", "gruneisen_parameter": 1.95, "slope_cm-1_per_GPa": 3.7, "kinetic_energy_and_motion": "F 82%, O 18%"}, {"frequency_cm-1": 198, "symmetry": "Eu", "allowed_in": "infrared", "gruneisen_parameter": 2.03, "slope_cm-1_per_GPa": 4.2, "kinetic_energy_and_motion": "O 91%; turns GaO₄ groups"}, {"frequency_cm-1": 200, "symmetry": "A2u", "allowed_in": "infrared", "gruneisen_parameter": 1.94, "slope_cm-1_per_GPa": 4.1, "kinetic_energy_and_motion": "F 60%, O 18%"}, {"frequency_cm-1": 207, "symmetry": "A2u", "allowed_in": "infrared", "gruneisen_parameter": 1.7, "slope_cm-1_per_GPa": 3.7, "kinetic_energy_and_motion": "Sr 42%, F 33%, O 22%"}, {"frequency_cm-1": 210, "symmetry": "Eg", "allowed_in": "Raman", "gruneisen_parameter": 2.05, "slope_cm-1_per_GPa": 4.5, "kinetic_energy_and_motion": "O 96%; turns GaO₄ groups"}, {"frequency_cm-1": 226, "symmetry": "A2g", "allowed_in": "neither Raman nor infrared", "gruneisen_parameter": 0.46, "slope_cm-1_per_GPa": 1.1, "kinetic_energy_and_motion": "Sr 47%, O 43%"}, {"frequency_cm-1": 233, "symmetry": "B1g", "allowed_in": "Raman", "gruneisen_parameter": 1.82, "slope_cm-1_per_GPa": 4.4, "kinetic_energy_and_motion": "O 100%; bends GaO₄ groups"}, {"frequency_cm-1": 238, "symmetry": "B2g", "allowed_in": "Raman", "gruneisen_parameter": 2.13, "slope_cm-1_per_GPa": 5.3, "kinetic_energy_and_motion": "Sr 49%, Ga 27%, O 24%"}, {"frequency_cm-1": 255, "symmetry": "Eu", "allowed_in": "infrared", "gruneisen_parameter": 1.33, "slope_cm-1_per_GPa": 3.5, "kinetic_energy_and_motion": "F 55%, O 21%, Ga 20%"}, {"frequency_cm-1": 260, "symmetry": "Eu", "allowed_in": "infrared", "gruneisen_parameter": 2.06, "slope_cm-1_per_GPa": 5.6, "kinetic_energy_and_motion": "F 92%"}, {"frequency_cm-1": 288, "symmetry": "B1u", "allowed_in": "neither Raman nor infrared", "gruneisen_parameter": 0.93, "slope_cm-1_per_GPa": 2.8, "kinetic_energy_and_motion": "O 100%; bends GaO₄ groups"}, {"frequency_cm-1": 319, "symmetry": "Eu", "allowed_in": "infrared", "gruneisen_parameter": 0.95, "slope_cm-1_per_GPa": 3.2, "kinetic_energy_and_motion": "O 49%, F 33%, Ga 17%"}, {"frequency_cm-1": 330, "symmetry": "Eg", "allowed_in": "Raman", "gruneisen_parameter": 0.58, "slope_cm-1_per_GPa": 2.0, "kinetic_energy_and_motion": "O 75%, Ga 19%; bends GaO₄ groups"}, {"frequency_cm-1": 331, "symmetry": "A2u", "allowed_in": "infrared", "gruneisen_parameter": 0.47, "slope_cm-1_per_GPa": 1.6, "kinetic_energy_and_motion": "O 54%, Ga 39%; bends GaO₄ groups"}, {"frequency_cm-1": 340, "symmetry": "A1u", "allowed_in": "neither Raman nor infrared", "gruneisen_parameter": 1.2, "slope_cm-1_per_GPa": 4.3, "kinetic_energy_and_motion": "O 82%, F 18%; bends GaO₄ groups"}, {"frequency_cm-1": 389, "symmetry": "A1g", "allowed_in": "Raman", "gruneisen_parameter": 0.86, "slope_cm-1_per_GPa": 3.5, "kinetic_energy_and_motion": "O 100%; bends GaO₄ groups"}, {"frequency_cm-1": 393, "symmetry": "B2g", "allowed_in": "Raman", "gruneisen_parameter": 0.58, "slope_cm-1_per_GPa": 2.4, "kinetic_energy_and_motion": "O 77%, Ga 20%; bends GaO₄ groups"}, {"frequency_cm-1": 558, "symmetry": "Eg", "allowed_in": "Raman", "gruneisen_parameter": 1.13, "slope_cm-1_per_GPa": 6.6, "kinetic_energy_and_motion": "O 86%; stretches Ga–O antisymmetrically"}, {"frequency_cm-1": 595, "symmetry": "Eu", "allowed_in": "infrared", "gruneisen_parameter": 1.02, "slope_cm-1_per_GPa": 6.3, "kinetic_energy_and_motion": "O 89%; stretches Ga–O antisymmetrically"}, {"frequency_cm-1": 608, "symmetry": "A2u", "allowed_in": "infrared", "gruneisen_parameter": 0.99, "slope_cm-1_per_GPa": 6.3, "kinetic_energy_and_motion": "O 84%, Ga 16%; stretches Ga–O antisymmetrically"}, {"frequency_cm-1": 625, "symmetry": "B2g", "allowed_in": "Raman", "gruneisen_parameter": 0.95, "slope_cm-1_per_GPa": 6.2, "kinetic_energy_and_motion": "O 87%; stretches Ga–O antisymmetrically"}, {"frequency_cm-1": 658, "symmetry": "B1u", "allowed_in": "neither Raman nor infrared", "gruneisen_parameter": 0.83, "slope_cm-1_per_GPa": 5.7, "kinetic_energy_and_motion": "O 100%; stretches Ga–O symmetrically"}, {"frequency_cm-1": 660, "symmetry": "A1g", "allowed_in": "Raman", "gruneisen_parameter": 0.84, "slope_cm-1_per_GPa": 5.8, "kinetic_energy_and_motion": "O 100%; stretches Ga–O symmetrically"}], "bulk_modulus_GPa": 96, "percent_change_of_axes_for_1_percent_of_volume": {"a": 0.37, "c": 0.25}}, "ground_state": {"method": "r²SCAN", "program": "dft", "energy_above_hull_meV_per_atom": 0, "magnetic_order": "none"}, "notes_on_the_results": {"notes": ["A separate calculation of its harmonic spectrum, by frozen waves, found no imaginary mode at its own wavevectors."]}, "run_times": {"this_property": ["r²SCAN relaxation in a fixed cell, 5 runs (18 atoms, 144 k-points): from 8 s (1 step) to 12 s (3 steps) on 16 vCPUs (AMD EPYC), summing to 50 s.", "r²SCAN DFPT Γ-point phonons with their ground state, 3 runs (18 atoms, 32 k-points): 22 to 25 s each on 16 vCPUs (AMD EPYC), summing to 70 s.", "Together these used 32 vCPU-minutes."]}}